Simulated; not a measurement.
{"formula": "Ba3GeO5", "space_group": "R3m", "property": "band gap under pressure", "method": {"name": "r²SCAN, from cells of slightly less and more volume with the shape and atoms relaxed, at 0 K", "program": "dft", "known_error": "In our tests of r²SCAN on nine mostly stiff crystals without moments, the gap's dE/d ln V was on average 1.0 eV from the measured one and its dE/dP 7 meV per GPa, though a soft crystal's error per GPa can be many times that."}, "notes": ["The remaining notes are on the crystal's structure and ground state.", "The gap in r²SCAN is typically 20 to 30% too narrow, by our tests."], "caution": "Some of these results are doubtful; see the notes after them.", "structure": {"cell": {"a": 7.97, "c": 28.651}, "sites": [["Ba", "9b", 0.1569, 0.8431, 0], ["Ba", "9b", 0.1709, 0.8291, 0.7739], ["Ba", "9b", 0.1718, 0.8282, 0.5516], ["Ge", "3a", 0, 0, 0.226], ["Ge", "3a", 0, 0, 0.443], ["Ge", "3a", 0, 0, 0.6618], ["O", "3a", 0, 0, 0.0584], ["O", "3a", 0, 0, 0.288], ["O", "3a", 0, 0, 0.5042], ["O", "3a", 0, 0, 0.6004], ["O", "3a", 0, 0, 0.8185], ["O", "3a", 0, 0, 0.9421], ["O", "9b", 0.1208, 0.8792, 0.6819], ["O", "9b", 0.2122, 0.7878, 0.0898], ["O", "9b", 0.2125, 0.7875, 0.872]], "relaxed_in": "r²SCAN", "starting_structure": "a calculated one from the Materials Project"}, "values": {"gap_slope_with_pressure_meV_per_GPa": 7.3, "gap_slope_with_log_volume_eV": -0.54, "least_direct_gap_slope_with_log_volume_eV": -0.54, "hydrostatic_bulk_modulus_GPa": 73.3}, "ground_state": {"method": "r²SCAN", "program": "dft", "energy_above_hull_meV_per_atom": 60, "band_gap_eV": 3.16, "magnetic_order": "none"}, "notes_on_the_results": {"notes": ["With 2% less and more volume (steps of 0.02 in ln V), and the shape and atoms relaxed, the pressure changes by +1.53 and −1.40 GPa, which is a bulk modulus of 73.3 GPa. Each 1% of volume changes a by 0.30% and c by 0.41%.", "The r²SCAN gap changes by +10 meV when squeezed and by −12 meV when stretched, so dE/d ln V is −0.54 eV and dE/dP is 7.3 meV per GPa.", "The gap stays direct, so the least direct gap has nearly the same slope.", "A small strain leads to a lower energy, so the structure may be unstable, and these results are for it with its symmetry kept.", "A slope of under 1 eV in the volume is within the method's error, so even its sign is unsure.", "The remaining notes are on the crystal's structure and ground state.", "The crystal lies 60 meV per atom above another structure of this formula, one from the Materials Project in space group P4/ncc."]}, "run_times": {"this_property": ["r²SCAN relaxation in a fixed cell, 5 runs (27 atoms, 108 k-points): from 23 s (3 steps) to 32 s (5 steps) on 16 vCPUs (AMD EPYC), summing to 2.2 min.", "r²SCAN single point with band energies, 3 runs (27 atoms, 25 k-points, bands at 26 k-points): 14 to 18 s each on 16 vCPUs (AMD EPYC), summing to 46 s.", "Together these used 48 vCPU-minutes."]}}